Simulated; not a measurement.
{"formula": "K3TmF6", "space_group": "P2_1/c", "property": "relaxed structure and formation energy", "method": {"name": "r²SCAN", "program": "our DFT code", "known_error": "On compounds of trivalent lanthanides with 4f in the core in our tests, it missed measured volumes by 1.5% and five formation enthalpies by 0.1 eV per atom on average. Its competing phases and elements may have used any of our builds. Put on one zero, their energies agreed within 0.13 meV per atom in nine of ten, but about one magnetic run in fifty ended in another state."}, "notes": ["A learned potential took the relaxation's first steps, and DFT finished it. No distortion of lower symmetry was looked for, except any that an order of spins or orbitals brings, so the crystal may be unstable against one.", "The hull is built from a list of measured and predicted phases of these elements, in the same method. Most of those were relaxed by a learned potential and then loosely by DFT, which in a few left the potential's cell as it was.", "A label such as K1 counts that element's sites, in the structure's order.", "The formation energy is relative to bcc K, hcp Tm (taken without spin, though weak 5d moments would lower that metal by about 25 meV per atom in r²SCAN with 4f frozen) and F₂ molecules.", "The relaxed crystal is itself among the listed phases, one from the Materials Project.", "Tm is calculated as trivalent, with its 4f electrons held in the core, so their moment and levels are left out. Its PAW file is pslibrary's, regenerated with an added f projector that was set by agreement with VASP.", "Holding 4f in the core leaves false steps in formation energy from one lanthanide to the next. The energy above the hull mostly cancels these steps. A frozen 4f shell overstates the lanthanides' contraction. In our r²SCAN tests against measured cells, insulators' volumes were typically 2% too large with Pr or Nd and 1 to 2% too small with Dy to Tm, against 0.5% too large with Y, La or Lu. Tm's empty 4f level may really lie below the conduction band, and narrow the gap.", "The gap in r²SCAN is usually too narrow, unless a real 4f level lies inside it."], "structure": {"cell": {"a": 6.247, "b": 6.523, "c": 10.766, "beta": 124.36}, "sites": [["K", "2a", 0, 0, 0], ["K", "4e", 0.2246, 0.0552, 0.7441], ["Tm", "2d", 0.5, 0, 0.5], ["F", "4e", 0.1756, 0.1777, 0.4506], ["F", "4e", 0.2561, 0.7351, 0.4258], ["F", "4e", 0.3945, 0.0594, 0.2776]], "relaxed_in": "r²SCAN", "before_relaxation": {"source": "a calculated one from the Materials Project", "space_group": "P2_1/c", "cell": {"a": 6.235, "b": 6.504, "c": 10.773, "beta": 124.44}, "sites": [["K", "2a", 0, 0, 0], ["K", "4e", 0.2293, 0.0564, 0.746], ["Tm", "2d", 0.5, 0, 0.5], ["F", "4e", 0.1713, 0.1736, 0.4504], ["F", "4e", 0.2653, 0.7291, 0.4308], ["F", "4e", 0.3896, 0.056, 0.2765]]}}, "values": {"formation_energy_eV_per_atom": -3.622, "energy_above_hull_meV_per_atom": 15, "band_gap_eV": 7.42, "gap_is_direct": false, "least_direct_gap_eV": 7.52, "density_g_per_cm3": 3.67, "volume_Å3_per_atom": 18.11, "magnetic_order_without_4f_moments": "none", "dimensions_of_bonding": 3, "is_polar": false, "nearest_neighbours_Å": {"Tm–F": 2.13, "K–F": 2.56}, "neighbours": {"K1": "6 F (2 at 2.56, 2 at 2.62 and 2 at 2.64 Å) [KF₆ octahedron, angles 83 to 97°]", "K2": "8 F at 2.63 to 3.39 Å [1 more F at 3.82 Å]", "Tm": "6 F (4 at 2.13 and 2 at 2.14 Å) [TmF₆ octahedron]", "F1": "1 Tm at 2.13 Å and 4 K (2 at 2.56 to 2.65 and 2 at 2.97 to 3.10 Å)", "F2": "1 Tm at 2.14 Å and 4 K (3 at 2.64 to 2.83 and 1 at 3.39 Å)", "F3": "1 Tm at 2.13 Å and 3 K (1 at 2.62, 1 at 2.63 and 1 at 2.67 Å)"}, "shortest_distances_of_other_pairs_Å": {"K–K": 3.62, "K–Tm": 3.69}, "lowest_mixture_of_other_formulas": [{"formula": "K2TmF5", "space_group": "Pnma", "share_of_atoms": 0.8, "formation_energy_eV_per_atom": -3.814, "structure_is_from": "the Materials Project"}, {"formula": "KF", "space_group": "Fm-3m", "share_of_atoms": 0.2, "formation_energy_eV_per_atom": -2.929, "structure_is_from": "the Materials Project"}], "energy_above_that_mixture_meV_per_atom": 15}, "notes_on_the_results": {"notes": ["Learned potentials relaxed some other structures of this formula and put them higher, and DFT didn't calculate them. The nearest are in space groups Fm-3m and I4/mmm, and are estimated to lie about 80 and 130 meV per atom higher.", "No moments survive from a start with parallel spins.", "The band gap is indirect, from the zone-boundary point k = (0.5, 0, 0) to Γ. The least direct gap lies at Γ. Here k is in the reciprocal axes of the conventional cell."]}, "run_times": {"relaxation_and_ground_state": ["The learned potential PET-OMat, first guess at the structure, which DFT may not use (20 atoms): 11 s on 4 vCPUs (AMD EPYC).", "Our DFT code, r²SCAN single point (20 atoms, 24 k-points, spin-polarised): 29 s on 4 vCPUs (Intel Xeon).", "Our DFT code, r²SCAN single point (20 atoms, 96 k-points): 17 s on 16 vCPUs (Intel Xeon).", "Our DFT code, r²SCAN relaxation (20 atoms, 24 k-points, 6 steps): 8 s on 16 vCPUs (Intel Xeon).", "Our DFT code, r²SCAN single point with band energies, 2 runs (20 atoms, 24 k-points): 10 s (bands at 39 k-points) and 16 s (bands at 85 k-points) on 16 vCPUs (Intel Xeon).", "Together these used 16 vCPU-minutes."]}}